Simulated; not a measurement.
{"formula": "La2Cu4AuSi3", "space_group": "P-4m2", "property": "optical response and colour of a metal", "method": {"name": "r²SCAN", "program": "dft", "known_error": "In our tests on 21 metals, its reflectance near 633 nm missed the measured one by 4 percentage points in the median, but by 19 to 28 in copper, TiN and AuAl₂, and in an earlier test by 38 in VN."}, "notes": ["The spectrum is that of independent particles, without local fields or spin–orbit coupling. The free electrons' damping isn't calculated, but taken as 0.1 eV. The transitions between bands are smeared by 0.1 eV, and their lifetimes, which would smooth peaks and dips, are left out.", "A reflectance is a flat surface's at normal incidence, and the colour is that of its mirror reflection in daylight. They and ε are means over polarisations. The film is free-standing and has that mean ε, and the sunlight is AM1.5G. The sphere is far smaller than the wavelength, and a value for a range is a mean over photon energy.", "r²SCAN puts the filled d bands of Cu too high, so any transitions from them begin too low, in a true metal by some tenths of an eV. r²SCAN misplaces the f levels of La, so the transitions from or to them are unreliable.", "The lowest plasmon is taken as the first energy at which ε₁ rises through zero with an ε₂ under 2, or under 5 if that zero is sharp. The strongest peak of energy loss can lie far higher. Over 8 eV ε₁ often grazes zero, so the plasmon can be many eV wide, and another zero could have counted. Its energy hasn't been tested against measurement."], "values": {"unscreened_plasma_energy_of_free_electrons_eV": 4.27, "least_unscreened_plasma_energy_over_polarisations_eV": 3.37, "polarisation_of_plasmon_and_onset": "across c", "lowest_plasmon_eV": 14.04, "interband_onset_eV": null, "reflectance_percent": {"450 nm": 49, "550 nm": 47, "633 nm": 52, "650 nm": 54}, "permittivity_at_633_nm": {"ε1": -2.1, "ε2": 15}, "interband_ε2": {"0.5 eV": 48, "0.75 eV": 45, "1 eV": 40, "1.25 eV": 26, "1.5 eV": 21, "2 eV": 14, "3 eV": 12, "5 eV": 8.1}, "plasmonic_quality_−ε1/ε2_at_633_nm": 0.14, "colour_CIELAB": {"L*": 75, "a*": 4, "b*": -1, "C*": 4}, "sunlight_absorbed_by_an_opaque_piece_percent": 42, "daylight_through_a_10_nm_film_percent": 30, "width_of_hyperbolic_range_eV": 0.0, "absorption_of_a_small_sphere_in_water_um2_per_um3": {"400 to 700 nm": 18, "700 to 1350 nm": 5.9}, "mean_interband_ε2_from_800_to_2500_nm": 35}, "structure": {"cell": {"a": 4.223, "c": 9.904}, "sites": [["La", "2g", 0, 0.5, 0.2418], ["Cu", "1a", 0, 0, 0], ["Cu", "1b", 0.5, 0.5, 0], ["Cu", "2g", 0, 0.5, 0.6378], ["Au", "1c", 0.5, 0.5, 0.5], ["Si", "1d", 0, 0, 0.5], ["Si", "2g", 0, 0.5, 0.8757]], "relaxed_in": "r²SCAN", "starting_structure": "a calculated one from the Alexandria database"}, "ground_state": {"method": "r²SCAN", "program": "dft", "energy_above_hull_meV_per_atom": 70, "magnetic_order": "none"}, "notes_on_the_results": {"notes": ["The free electrons' plasma energy is 4.27 eV (4.7 across c and 3.4 along c). The plasmon is given for light polarised across c, where the crystal conducts best. That polarisation's ε₁ first rises through zero at 2.22 eV, but with an ε₂ of 16 that is too damped to count as a plasmon. The lowest zero that is sharp, or has little loss, is the plasmon at 14.04 eV.", "For light polarised across c, the ε₂ of the transitions between bands is already over 1 at 0.3 eV, the lowest energy that is looked at, so no onset is given. A clear window, in which it stays under 1 just above the plasmon, is looked for only where the plasmon lies under 5 eV.", "The absorption of a small sphere of it in water has no strong, clear peak between 0.5 and 5 eV, but rises to 58 μm² per μm³ by 5 eV. The sphere's plasmon needs ε₁ near −3.5 and a small ε₂.", "From 3.93 eV to 5.22 eV, ε₁ is negative for one polarisation and positive for another, and that is the widest of several such stretches. But to count as hyperbolic it has to be larger in size than ε₂ in both, and no such range is 0.05 eV wide. Within that stretch it comes nearest at 5.08 eV, where ε is −2.1 + 8.0i across c and 2.0 + 8.5i along c."]}, "run_times": {"this_property": ["r²SCAN single point with independent-particle optics (10 atoms, 300 k-points, 75-point k-mesh for the optics, 143 bands, k·p interpolation between the k-points): 2.0 min on 4 vCPUs (Intel Xeon)."]}}